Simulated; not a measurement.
{"molecule": "Ti(NMe2)3(OSiH3)", "what": "The cross section and rate for the ionisation of tris(dimethylamido)(siloxo)titanium by electrons, with its polarisability, in the gas", "formula": "C6H21N3OSiTi", "ligands": {"NMe2": "dimethylamido", "OSiH3": "siloxo"}, "about": "Each species is calculated as one molecule in vacuum, in its lowest form found. Molecules are chosen to fill series, and some have never been made.", "series": ["The ions of M(NMe2)3(OSiH3), in the gas", "The ions of Ti(NMe2)3X, in the gas"], "method": {"structure": "The lowest form found of the neutral, a singlet, from starts that the learned potential OrbMol-v2 proposed. It was relaxed in ωB97X-D3(BJ), in PySCF.", "cross_section": "The binary-encounter-Bethe (BEB) model of Kim and Rudd (Phys. Rev. A 50, 3954), a formula with no fitted constant, on the binding and kinetic energies of Hartree–Fock orbitals from PySCF 2.15.1. Those are in def2-TZVP. The level with the largest share (53%) of the orbital that ωB97X-D3(BJ)'s ion lacks is moved to ωB97M-V's vertical ionisation energy, as is any that lies above that, and the others keep Hartree–Fock's energies, which are often too deep. The rates depend strongly on those levels, so they're rougher than the peak. It's the total over all the ions that a collision gives, but leaves out excitation followed by autoionisation. Orbitals of like energies are listed together. Atoms beyond Ne have that basis uncontracted, and SBKJC core potentials, after Huo and Kim (Chem. Phys. Lett. 319, 576). Ionisation from those cores is left out.", "on_G₀W₀'s_levels": "The same sum, on ωB97X-D3(BJ)'s orbitals in that basis, with their binding energies from PySCF's G₀W₀ (density-fitted, by analytic continuation), and with no level moved. Each estimates a band of the photoelectron spectrum, without spin–orbit coupling, though beyond about 20 eV a real band often breaks up into satellites. Levels that DFT puts deeper than 40 eV only keep DFT's energies, and are marked so. A level's make-up is Löwdin's, in the free atoms' orbitals.", "dipole_and_polarisability": "ωB97M-V without its VV10 term, in PySCF, with all electrons in x2c-TZVPPall and diffuse functions. The polarisability is the electronic part alone, from the dipole in small static fields."}, "checks_against_measurements": ["On 1 measured peak cross section of a transition metal's compound, BEB on Hartree–Fock's levels is off by 0.30 Å² (2.0%), but that is too few to judge. BEB on G₀W₀'s levels is off by 9.7%.", "The rates, and the cross sections away from the peak, aren't checked.", "On 23 measured first photoelectron bands of transition metals' compounds (mostly closed shells), G₀W₀ is off by a mean of 0.25 eV (2.6%) and at most 0.7 eV, which passes the limit of 5% that was set beforehand. Their deeper levels aren't checked.", "On 16 measured polarisabilities (of hydrides, halides, three metallocenes and OsO4), ωB97M-V is off by a mean of 0.31 Å³ (3.6%), which passes the limit of 6% that was set beforehand, as do its trends. It had no case like this one, so this counts as unchecked."], "vertical_ionisation_energy_eV": {"ωB97M-V": 7.95, "PBE0-D3(BJ)": 7.58, "r²SCAN-D4": 7.32, "B2GP-PLYP-D3(BJ)": 7.88}, "Hartree–Fock_orbitals_[binding_eV,kinetic_eV,electrons]": [[9.3, 41.5, 2], [9.5, 42.7, 4, "moved to the ionisation energy"], [11.9, 31.0, 4], [12.4, 41.6, 2], [12.7, 44.0, 4], [13.9, 33.8, 6], [14.6, 31.3, 4], [14.7, 27.2, 2], [14.7, 37.7, 4], [15.6, 41.7, 2], [16.2, 33.7, 6], [16.7, 28.6, 6], [17.2, 28.4, 6], [19.4, 28.4, 2], [22.4, 40.4, 6], [25.8, 36.9, 6], [32.0, 47.7, 6], [34.7, 74.0, 2], [51.9, 66.0, 6], [82.2, 37.6, 2], [306.1, 436.0, 12], [422.5, 601.9, 6], [558.5, 794.4, 2]], "BEB_cross_section_Å²": {"8 eV": 0.0188, "10 eV": 0.878, "12 eV": 1.89, "15 eV": 4.42, "20 eV": 11.0, "30 eV": 21.2, "50 eV": 29.8, "70 eV": 31.9, "100 eV": 31.3, "200 eV": 25.1, "500 eV": 14.8, "1000 eV": 9.01}, "its_peak": {"eV": 76, "Å²": 32.0}, "BEB_rate_coefficient_for_Maxwellian_electrons_m³_per_s": {"kT = 2 eV": {"value": 1.1e-15, "with_the_methods'_highest_and_lowest_ionisation_energies": [1.1e-15, 1.5e-15]}, "kT = 3 eV": {"value": 7.2e-15, "with_the_methods'_highest_and_lowest_ionisation_energies": [7.2e-15, 8.8e-15]}, "kT = 5 eV": {"value": 4.2e-14, "with_the_methods'_highest_and_lowest_ionisation_energies": [4.2e-14, 4.7e-14]}, "kT = 10 eV": {"value": 2.2e-13, "with_the_methods'_highest_and_lowest_ionisation_energies": [2.2e-13, 2.3e-13]}}, "on_G₀W₀'s_levels": {"G₀W₀_levels_[binding_eV,kinetic_eV,electrons,make-up]": [[8.2, 43.8, 2, "68% N 2p"], [8.4, 46.3, 4, "61% N 2p"], [10.7, 39.3, 4, "39% O 2p, 37% H 1s"], [11.1, 44.1, 2, "45% N 2p, 21% C 2p"], [11.3, 47.0, 4, "35% N 2p, 22% H 1s"], [12.9, 33.9, 6, "44% C 2p, 32% H 1s"], [13.1, 36.0, 4, "33% O 2p, 22% H 1s"], [13.8, 28.4, 6, "58% C 2p, 37% H 1s"], [13.8, 48.0, 2, "54% O 2p"], [14.9, 34.2, 6, "49% C 2p, 26% N 2p"], [15.4, 29.3, 10, "49% C 2p, 24% H 1s"], [15.8, 28.4, 2, "47% C 2p, 23% H 1s"], [17.4, 24.2, 2, "36% Si 3s, 32% H 1s"], [19.7, 41.6, 6, "32% H 1s, 22% C 2s"], [22.7, 38.1, 6, "47% C 2s, 31% H 1s"], [27.0, 48.4, 6, "42% N 2s, 27% C 2s"], [28.7, 74.2, 2, "76% O 2s"], [44.1, 64.8, 6, "97% Ti 3p", "DFT's"], [69.3, 36.9, 2, "95% Ti 3s", "DFT's"], [280.1, 435.5, 12, "99% C 1s", "DFT's"], [391.5, 601.4, 6, "100% N 1s", "DFT's"], [522.0, 793.8, 2, "100% O 1s", "DFT's"]], "BEB_cross_section_Å²": {"10 eV": 0.814, "12 eV": 2.21, "15 eV": 5.74, "20 eV": 13.8, "30 eV": 25.3, "50 eV": 34.4, "70 eV": 36.4, "100 eV": 35.4, "200 eV": 28.1, "500 eV": 16.5, "1000 eV": 9.99}, "its_peak": {"eV": 74, "Å²": 36.4}, "BEB_rate_coefficient_for_Maxwellian_electrons_m³_per_s": {"kT = 2 eV": 1.2e-15, "kT = 3 eV": 8.7e-15, "kT = 5 eV": 5.2e-14, "kT = 10 eV": 2.6e-13}, "agreement": "Its first level, at 8.22 eV, is 3% above ωB97M-V's vertical ionisation energy. Its peak is 14% above that on Hartree–Fock's levels, and its rate at kT = 3 eV is 20% above theirs."}, "in_ωB97M-V": {"dipole_moment_D": 1.94, "mean_polarisability_Å³": 26.4}, "atoms_in_ωB97X-D3(BJ)_Å": "Ti 0.000 0.000 0.000; C 1.582 -2.277 -1.222; N 0.691 -1.143 -1.319; C 0.318 -0.799 -2.678; H 2.523 -2.106 -1.782; H 1.835 -2.469 -0.170; H 1.116 -3.193 -1.635; H -0.349 0.080 -2.686; H -0.222 -1.629 -3.174; H 1.201 -0.550 -3.297; C 2.214 -0.002 1.736; N 0.836 -0.446 1.620; C 0.330 -1.106 2.802; H 2.902 -0.853 1.904; H 2.347 0.713 2.570; H 2.536 0.506 0.810; H 0.384 -0.449 3.692; H -0.719 -1.398 2.650; H 0.911 -2.021 3.032; C -2.571 0.530 1.011; N -1.824 -0.401 0.185; C -2.633 -1.446 -0.401; H -1.903 1.309 1.417; H -3.045 0.020 1.872; H -3.367 1.042 0.438; H -2.007 -2.100 -1.025; H -3.441 -1.030 -1.034; H -3.112 -2.071 0.378; Si 0.460 3.341 -0.792; O 0.264 1.775 -0.433; H 1.818 3.810 -0.397; H -0.544 4.179 -0.077; H 0.297 3.574 -2.256", "run_times": ["ωB97X-D3(BJ) relaxations of a neutral species, with its vibrations, and its single points in four functionals and with spin–orbit coupling, and its ions at that structure, its Hartree–Fock orbitals and its dipole in small fields, in PySCF (33 atoms): 2,676 s on 16 vCPUs (AMD EPYC).", "ωB97X-D3(BJ) single points of a neutral and its cation, with the neutral's Hartree–Fock orbitals and G0W0 levels, in PySCF (33 atoms): 642 s on 16 vCPUs (Intel Xeon)."]}